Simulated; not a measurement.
{"formula": "CaCuCl4", "space_group": "P2_1/c", "property": "electric field gradients and quadrupole couplings", "method": {"name": "r²SCAN+U+rVV10 (U = 3 eV on Cu)", "program": "dft", "known_error": "In our tests on 74 crystals, none a known magnet or with a U, 83 quadrupole couplings lay typically 10% from the measured ones, but small ones can be far off, and in four salts with nearly degenerate d orbitals Fe's Mössbauer splittings were mostly 1.6 to 3 times too large."}, "notes": ["The gradients are for atoms at rest. Vzz is the tensor's principal value of largest size. A coupling is the size of eQVzz/h, for the isotope's tabulated quadrupole moment Q (Stone, IAEA, INDC(NDS)-0833, 2021). A site's number counts its element's sites in the structure's order.", "The gradients are those of the magnetic state, whose order, uneven filling of the orbitals or slight distortion can give a site a gradient or an asymmetry that the structure's symmetry forbids. Where it makes a site's atoms differ, the largest is given. An NQR line leaves out the hyperfine field of that order, which would split it.", "The remaining notes are on the crystal's structure and ground state.", "In our tests on five chlorides and bromides, the gap in r²SCAN with a U was up to 1.5 eV too narrow.", "r²SCAN+U+rVV10 can choose the wrong magnetic order, or give one to a crystal that really has none."], "caution": "The crystal's structure or ground state is in some doubt; see the notes after the results.", "structure": {"cell": {"a": 7.283, "b": 6.03, "c": 7.442, "beta": 118.26}, "sites": [["Ca", "2a", 0, 0, 0], ["Cu", "2d", 0.5, 0, 0.5], ["Cl", "4e", 0.1922, 0.202, 0.3685], ["Cl", "4e", 0.3479, 0.7423, 0.7339]], "relaxed_in": "r²SCAN+U+rVV10 (U = 3 eV on Cu)", "starting_structure": "a calculated one from the Alexandria database"}, "values": {"sites": {"Ca": {"Vzz_1e21_V_per_m2": -2.25, "asymmetry": 0.65, "isotope": "43Ca", "quadrupole_coupling_size_MHz": 2.22, "highest_NQR_line_MHz": 0.454}, "Cu": {"Vzz_1e21_V_per_m2": -14.3, "asymmetry": 0.14, "Vzz_axis": "at 89° to its shortest bond (to Cl)", "isotope": "63Cu", "quadrupole_coupling_size_MHz": 75.8, "highest_NQR_line_MHz": 38.0}, "Cl1": {"Vzz_1e21_V_per_m2": 11.1, "asymmetry": 0.48, "isotope": "35Cl", "quadrupole_coupling_size_MHz": 22.0, "highest_NQR_line_MHz": 11.4}, "Cl2": {"Vzz_1e21_V_per_m2": 13.1, "asymmetry": 0.28, "isotope": "35Cl", "quadrupole_coupling_size_MHz": 25.8, "highest_NQR_line_MHz": 13.1}}}, "ground_state": {"method": "r²SCAN+U+rVV10", "program": "dft", "energy_above_hull_meV_per_atom": 56, "magnetic_order": "ferromagnetic", "kind_of_order_is_decided_in_this_method": false}, "notes_on_the_results": {"notes": ["Among the atoms of Cu, Vzz lies along 2 different directions.", "By Löwdin's projections, Cu's d orbitals hold 9.40 electrons, and dxy + dx²−y² − (dxz + dyz)/2 − dz² is −0.54, with z along the axis of Vzz. These counts move charge from anions to cations, so they compare only between sites with like neighbours, and to about 0.03 electron. A positive imbalance makes Vzz more positive, but uneven p orbitals, which aren't counted, often outweigh it.", "The remaining notes are on the crystal's structure and ground state.", "The magnetic order is undecided, since the lowest states are too close to rank with confidence.", "The electrons with a U may settle in several states, and this is the lowest that a search found in this cell."]}, "run_times": {"this_property": ["r²SCAN+U+rVV10 single point with electric field gradients (12 atoms, 192 k-points, spin-polarised): 71 s on 16 vCPUs (Intel Xeon).", "r²SCAN+U+rVV10 single point (12 atoms, 192 k-points, spin-polarised): 78 s on 16 vCPUs (Intel Xeon).", "Together these used 40 vCPU-minutes."]}}